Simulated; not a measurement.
{"formula": "Li4MnCr3O8", "space_group": "C2/m", "property": "relaxed structure and formation energy", "method": {"name": "r²SCAN+U (U = 1.7 eV on Mn and 1 eV on Cr)", "program": "dft", "known_error": "On oxides and halides with a U in our tests, it missed measured formation enthalpies by 0.03 eV per atom and volumes by 1% on average. Its competing phases and elements may have used any of our builds. Put on one zero, their energies agreed within 0.13 meV per atom in nine of ten, but about one magnetic run in fifty ended in another state."}, "notes": ["A learned potential took the relaxation's first steps, and DFT finished it. No distortion of lower symmetry was looked for, except any that an order of spins or orbitals brings, so the crystal may be unstable against one.", "The hull is built from a list of measured and predicted phases of these elements, in the same method. Most of those were relaxed by a learned potential and then loosely by DFT, which in a few left the potential's cell as it was.", "The energies of the metals with a U, and of O₂, F₂ and Cl₂, each have a shift that is fitted to measured formation enthalpies.", "A label such as Li1 counts that element's sites, in the structure's order.", "The formation energy is relative to bcc Li, Mn's fitted energy, Cr's fitted energy and O₂'s fitted energy.", "Our list of phases has no other structure of this formula, so none was compared.", "The relaxed crystal is itself among the listed phases, one from the Materials Project.", "In our tests on oxides, the gap in r²SCAN with a U missed measured ones by 0.5 eV on average, and was about as often too wide as too narrow.", "r²SCAN+U can choose the wrong magnetic order, or give one to a crystal that really has none."], "caution": "Some of these results are doubtful; see the notes after them.", "structure": {"cell": {"a": 10.27, "b": 5.751, "c": 5.821, "beta": 124.77}, "sites": [["Li", "2a", 0, 0, 0], ["Li", "2b", 0, 0.5, 0], ["Li", "4f", 0.25, 0.25, 0.5], ["Mn", "2c", 0, 0, 0.5], ["Cr", "2d", 0, 0.5, 0.5], ["Cr", "4e", 0.25, 0.25, 0], ["O", "4i", 0.2584, 0, 0.7736], ["O", "4i", 0.2622, 0, 0.2505], ["O", "8j", 0.0117, 0.2437, 0.7431]], "relaxed_in": "r²SCAN+U (U = 1.7 eV on Mn and 1 eV on Cr)", "before_relaxation": {"source": "a calculated one from the Materials Project", "space_group": "C2/m", "cell": {"a": 10.357, "b": 5.892, "c": 5.905, "beta": 124.47}, "sites": [["Li", "2a", 0, 0, 0], ["Li", "2b", 0, 0.5, 0], ["Li", "4f", 0.25, 0.25, 0.5], ["Mn", "2c", 0, 0, 0.5], ["Cr", "2d", 0, 0.5, 0.5], ["Cr", "4e", 0.25, 0.25, 0], ["O", "4i", 0.2584, 0, 0.7748], ["O", "4i", 0.2617, 0, 0.2477], ["O", "8j", 0.0115, 0.2437, 0.7416]]}}, "values": {"formation_energy_eV_per_atom": -2.336, "energy_above_hull_meV_per_atom": 16, "band_gap_eV": 1.45, "density_g_per_cm3": 4.31, "volume_Å3_per_atom": 8.83, "magnetic_order": "antiferromagnetic", "kind_of_order_is_decided_in_this_method": true, "net_moment_μB_per_formula_unit": 0.0, "dimensions_of_bonding": 3, "is_polar": false, "nearest_neighbours_Å": {"Mn–O": 1.95, "Cr–O": 1.99, "Li–O": 2.04}, "neighbours": {"Li1 and Li2": "6 O at 2.04 to 2.21 Å [LiO₆ octahedron, angles 84 to 96°]", "Li3": "6 O (2 at 2.10, 2 at 2.11 and 2 at 2.21 Å) [LiO₆ octahedron, angles 86 to 94°]", "Mn": "6 O (4 at 1.95 and 2 at 2.18 Å) [MnO₆ octahedron, uneven bonds, angles 86 to 94°]", "Cr1 and Cr2": "6 O at 1.99 to 2.01 Å [CrO₆ octahedron, angles 85 to 95°]", "O1": "2 Cr at 1.99 Å, 3 Li (1 at 2.04 and 2 at 2.11 Å) and 1 Mn at 2.18 Å", "O2": "3 Cr (2 at 2.00 and 1 at 2.01 Å) and 3 Li (2 at 2.10 and 1 at 2.21 Å)", "O3": "1 Mn at 1.95 Å, 2 Cr at 2.00 and 2.01 Å and 3 Li (1 at 2.10, 1 at 2.15 and 1 at 2.21 Å)"}, "shortest_distances_of_other_pairs_Å": {"Li–Li": 2.88, "Mn–Cr": 2.88, "Cr–Cr": 2.88, "Li–Mn": 2.91, "Li–Cr": 2.91}, "lowest_mixture_of_other_formulas": [{"formula": "LiCrO2", "space_group": "R-3m", "share_of_atoms": 0.75, "formation_energy_eV_per_atom": -2.41, "structure_is_from": "the Materials Project"}, {"formula": "LiMnO2", "space_group": "P2_1/c", "share_of_atoms": 0.25, "formation_energy_eV_per_atom": -2.177, "structure_is_by_analogy": true}], "energy_above_that_mixture_meV_per_atom": 16}, "notes_on_the_results": {"notes": ["Through their 6 O, Li1 and Li3 each share edges with 6 Li, 2 Mn and 4 Cr, and corners with 6 Cr. Through its 6 O, Li2 shares edges with 6 Li and 6 Cr, and corners with 6 Mn. Through its 6 O, Mn shares edges with 6 Li and 6 Cr, and corners with 6 Li. Through its 6 O, each Cr shares edges with 6 Li, 2 Mn and 4 Cr, and corners with 6 Li.", "The LiMnO₂ in the mixture lies 10 meV per atom below a measured form, which is in space group Pmmn (COD 4001898).", "In its magnetic order, a distortion shifts atoms by up to 0.02 Å, which is averaged out in the structure that is given.", "Occupations of the d shells' natural orbitals, out of 1 for each spin, with U = 1 eV on Cr and 1.7 eV on Mn: Mn, majority 1.00 × 3, 0.99, 0.46 and minority 0.25, 0.17, 0.09, 0.07 × 2; Cr1, majority 0.99 × 2, 0.98, 0.31 × 2 and minority 0.25, 0.24, 0.11, 0.10 × 2; Cr2, majority 0.99, 0.98 × 2, 0.32, 0.30 and minority 0.25, 0.24, 0.11, 0.10 × 2.", "The electrons with a U may settle in several states, and this is the lowest that a search found in this cell.", "Whether the band gap is direct is left open, since the calculated cell, of 32 atoms, is nearly 8 copies of a smaller one, whose bands it folds together."]}, "run_times": {"relaxation_and_ground_state": ["r²SCAN+U single point, 4 runs (spin-polarised): from 14 s (16 atoms, 4×4×4 k-mesh) to 31 s (32 atoms, 24 k-points, light settings) on 4 vCPUs (Intel Xeon), summing to 98 s.", "r²SCAN+U single point, 22 runs (spin-polarised): from 6 s (16 atoms, 5×5×5 k-mesh, light settings) to 48 s (32 atoms, 160 k-points) on 16 vCPUs, summing to 5.6 min.", "r²SCAN+U search for the lowest filling of the orbitals, 2 runs (spin-polarised, light settings): 20 s (32 atoms, 15 k-points) and 32 s (16 atoms, 16 k-points) on 4 vCPUs (Intel Xeon).", "r²SCAN+U relaxation, 5 runs (spin-polarised): from 15 s (16 atoms, 5×5×5 k-mesh, 8 steps) to 50 s (16 atoms, 320 k-points, 2 steps) on 16 vCPUs (Intel Xeon), summing to 2.2 min.", "r²SCAN+U single point with band energies, 3 runs (32 atoms, 160 k-points, spin-polarised): from 34 s (bands at 15 k-points) to 72 s (bands at 79 k-points) on 16 vCPUs (Intel Xeon), summing to 2.7 min.", "Together these used 3.0 vCPU-hours."]}}